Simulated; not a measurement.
{"property": "capture of carriers at a defect's level", "host": "rock-salt MgO", "formula": "MgO", "space_group": "Fm-3m", "defect": "N on a site of O", "symbol": "N_O", "level": "(+1/0)", "series": ["Capture at the levels of N_O in rock-salt MgO", "Capture at the (+1/0) level of N_O in rock-salt MgO, alone and with a neighbouring defect", "Capture at the (+1/0) level of defects on a site of O in rock-salt MgO", "Capture at the (+1/0) level of N on an anion's site, in several hosts"], "method": "Every value is calculated by DFT, and not measured, in our plane-wave PAW DFT code. Each is under its method's name: the screened hybrid HSE06; DD-r²SCAN, which is r²SCAN with a share of 1/ε∞ = 0.333 of unscreened exact exchange; the middle-range hybrid HISS; or plain r²SCAN, whose gap is too narrow. The cell has 160 sites, on r²SCAN's lattice, with one mean-value k-point and smooth cutoffs centred on 510 eV (HSE06 and HISS) and 540 eV (DD-r²SCAN and r²SCAN). Each charge's start came from a search of many sites, shapes and spins in r²SCAN and HSE06, on an earlier build. HSE06 relaxed those starts. To find two states that a downhill path joins, one charge's structure is then given the other charge and relaxed. Each method relaxed both states at those spins, and followed each along the line through the minima, with closed shells kept unpolarised. Lower electronic states were searched for at both minima's structures, and not at the other points. The points take a looser SCF tolerance than the default, which moved a test's energy by under 0.2 meV. Where the carrier leaves its orbital on the defect, the difference of the two curves is extended as a straight line. Levels have Kumagai and Oba's correction (Phys. Rev. B 89, 195205), and count from that method's own band edges. The ions beyond the cell are added, as a second vibration that a point charge displaces, to the relaxation energies, Huang–Rhys factors, light, barriers and cross-sections. Cross-sections follow Alkauskas, Yan and Van de Walle (Phys. Rev. B 90, 075202), on each method's anharmonic curves. All take HSE06's electron–phonon coupling with the bands within 26 meV of the edge, uncorrected for the cell's charge, and a point charge's Sommerfeld factor at HSE06's harmonic mean mass. That analysis is by our own code. There is no spin–orbit coupling, dispersion term, vibrational entropy or narrowing of the gap by vibrations.", "lab_check": {"result": "This kind missed most of the marks that were set before it was compared with measurements. Only its levels passed. The figures are HSE06's, mostly for Si, Ge and GaN, and no gate oxide or silicon nitride was checked.", "levels": "Passed in HSE06 and DD-r²SCAN, and missed in the other two. 55 of 57 were found, and missed by 0.13 eV on average (10% of the gap), and by up to 0.67. DD-r²SCAN's missed by 0.13, HISS's by 0.18 and r²SCAN's by 0.28. Differences within a host missed by 0.14 eV, which is 90% of their mean size, though those over 0.2 eV had the right sign in 93% of pairs. The only three in oxides (Ga₂O₃ and ZnO) were all about 0.4 eV too shallow (34 to 71% of their depth). HSE06's gaps of GaN and AlN are 8% too narrow, and the other hybrids' 5 to 16% too wide. Oxides' gaps may be further off.", "relaxation_energies": "Missed. 20 were too large by 0.17 eV on average (53% of the measured mean), as an offset and not a factor, and the other hybrids' were larger still. In GaN about 0.07 eV of that comes from how the measured ones are defined. Changes within a host were good to 28%, and those over 0.1 eV had the right sign in 96% of pairs. Ten phonon energies were 37% too low, largely as they leave out the ions beyond the cell.", "light": "Missed. All 16 energies were too low, by 0.45 eV on average (17%; DD-r²SCAN's missed by 12% and HISS's by 11%) and by up to 1.3 in ZnO, though changes over 0.2 eV within a host all had the right sign. Ten widths in GaN were within 11% on average, but their order was unreliable.", "cross_sections": "Missed badly. 30 of 44 got a value. The 16 that release under three times their relaxation energy were off by a median factor of 10, and by up to 10⁵. The other 14 were off by a median factor of about 6,000, and by up to 10¹⁰ or more, nearly all too low, as were all 7 at attractive centres.", "barriers": "Missed. The cross-sections' own had a value for only 11, which missed by 0.02 eV on average, or as much as their size. Of the 16 classical barriers on the curves, 8 were under 0.1 eV, and the rest were 0.12 to 2.3 eV. So a high barrier or a small cross-section here doesn't show that the real capture is slow."}, "known_error": "A random sample, of 69 levels of 25 defects, was repeated in HSE06 in a cell about twice as large, at one k-point. In gaps over 2 eV the levels moved by 0.3% of the gap on average, the relaxation energies by 1.5% of their mean and the barriers by 5% of theirs. In narrower gaps those were 1.3%, 7% and 27%, the last mostly in a few cases. Cross-sections typically moved under twofold, but at worst by over 10⁵ (in Ge). By the later, fuller set of those repeats, about one in nine distances between the minima, and one in seven Huang–Rhys factors, moved by 10% or more. Searching 26 crossings in all coordinates changed their barriers by about 20% of their mean, and lowered 5 by over 0.1 eV. In a small cell, VASP's HSE06 repeated 172 sums of the two relaxation energies to 0.3% of their mean in the wider gaps, and to 0.5% in the narrower. In one more it ended in another electronic state, and was 55% higher. A barrier that rests on an extended curve is rough. Searching 61 defects again, with three times the random moves, found a lower state at 7 of their 183 stable charges (4%).", "definitions": "Q is the mass-weighted distance along the straight line from the higher charge's minimum (x = 0) to the lower's (x = 1). A charge's relaxation energy is its energy at the other's structure above its own minimum. Its phonon energy is from the cell's curvature along Q about that minimum, and its Huang–Rhys factor counts the phonons in its relaxation. A barrier on the curves is the least classical energy at which the two states meet, with the carrier at its band's edge. Tunnelling or a crossing off the line can make a real activation energy far lower, and a repulsive centre's field adds to it. Marcus's is (released − λ)²/4λ, for the mean relaxation energy λ, where the two are within twofold. A capture is inverted if it releases more than the final charge's relaxation energy. Light's energies are vertical ones, between the level and that band's edge. They're given where they lie in the gap and both charges keep the carrier on the defect, and don't show that it glows. A width is at half height, for a Gaussian. It takes one vibration along the line for all those in the cell, and so is narrower than they would give wherever soft and stiff ones both take part. A cross-section is for direct capture by many phonons alone, into one final structure, and is the coefficient over √(3kT/m), with the density-of-states mass. It leaves out capture through excited or hydrogen-like states, other vibrations, Auger capture and light, so a real one can be far larger. The carrier is taken to be in its band, though many oxides trap holes by themselves. A host's atom between the sites, with an empty site beside it, has sometimes just swung aside by about 1 Å, with its bonds whole. A small v is a vacancy.", "notes_with_values_in_HSE06_unless_they_name_another_method": ["Some of these results are doubtful; see the notes after them."], "band_gap_eV": {"HSE06": 6.54, "DD-r²SCAN": 8.62, "HISS": 7.81, "r²SCAN": 5.69}, "level_above_valence_band_eV": {"HSE06": 1.08, "DD-r²SCAN": 2.15, "HISS": 1.63, "r²SCAN": 0.43}, "distance_between_the_minima_u½Å": {"HSE06": 1.37, "DD-r²SCAN": 1.46, "HISS": 1.46, "r²SCAN": 1.2}, "longest_move_of_an_atom_Å": {"HSE06": 0.11, "DD-r²SCAN": 0.12, "HISS": 0.12, "r²SCAN": 0.09}, "part_of_each_relaxation_energy_from_ions_beyond_the_cell_eV": 0.42, "states": [{"charge": 1, "net_spin_μB": 2, "structure_in_HSE06": "One N lies on a 6-fold site of O, with 6 Mg at 2.22 Å.", "relaxation_is_a_rough_one_from_an_extended_curve_in": "r²SCAN", "relaxation_energy_eV": {"HSE06": 1.07, "DD-r²SCAN": 1.28, "HISS": 1.29, "r²SCAN": 0.85}, "phonon_energy_meV": {"HSE06": 56, "DD-r²SCAN": 59, "HISS": 59, "r²SCAN": 52}, "Huang_Rhys_factor": {"HSE06": 16.0, "DD-r²SCAN": 19.0, "HISS": 19.0, "r²SCAN": 13.0}}, {"charge": 0, "net_spin_μB": 1, "structure_in_HSE06": "One N lies on a 6-fold site of O, with 6 Mg at 2.12 to 2.15 Å.", "relaxation_energy_eV": {"HSE06": 1.22, "DD-r²SCAN": 1.38, "HISS": 1.39, "r²SCAN": 1.04}, "phonon_energy_meV": {"HSE06": 61, "DD-r²SCAN": 62, "HISS": 62, "r²SCAN": 60}, "Huang_Rhys_factor": {"HSE06": 18.0, "DD-r²SCAN": 20.0, "HISS": 20.0, "r²SCAN": 15.0}}], "electron_capture": {"reaction": "N_O(+1) + e⁻ → N_O(0)", "centre": "attractive", "energy_released_eV": {"HSE06": 5.46, "DD-r²SCAN": 6.48, "HISS": 6.18, "r²SCAN": 5.26}, "barrier_rests_on_an_extended_curve_in": "HSE06, DD-r²SCAN, HISS and r²SCAN", "barrier_on_the_curves_eV": {"HSE06": "over 2.5", "DD-r²SCAN": "over 2.5", "HISS": "over 2.5", "r²SCAN": "over 2.5"}, "Marcus's_barrier_eV": {"HSE06": "over 2.5", "DD-r²SCAN": "over 2.5", "HISS": "over 2.5", "r²SCAN": "over 2.5"}, "emitted_light_eV": {"HSE06": 4.24, "DD-r²SCAN": 5.1, "HISS": 4.8, "r²SCAN": 4.22}, "its_width_at_0_K_eV": {"DD-r²SCAN": 0.72, "HISS": 0.72, "r²SCAN": 0.65}, "absorbed_light_that_frees_the_carrier_eV": {"HSE06": 6.53, "DD-r²SCAN": 7.75, "HISS": 7.47}, "doubts_on_the_cross_section": "In HSE06 the capture releases over three times its relaxation energy, where one vibration gives far too little, and other routes usually take over. The coupling along the line is very weak, as it is where symmetry forbids it, so other vibrations, or a band just past the edge, may carry the capture. An attractive centre often captures much faster through its hydrogen-like states.", "direct_multiphonon_cross_section_at_300_K_cm²": {"HSE06": "under 1e-24", "DD-r²SCAN": "under 1e-24", "HISS": "under 1e-24", "r²SCAN": "under 1e-24"}, "in_HSE06": {"coupling_eV_per_u½Å": 0.0001, "coupling_taken_at": "N_O(0)", "Sommerfeld_factor_at_300_K": 9.9}}, "hole_capture": {"reaction": "N_O(0) + h⁺ → N_O(+1)", "centre": "neutral", "energy_released_eV": {"HSE06": 1.08, "DD-r²SCAN": 2.15, "HISS": 1.63, "r²SCAN": 0.43}, "barrier_rests_on_an_extended_curve_in": "DD-r²SCAN, HISS and r²SCAN", "barrier_on_the_curves_eV": {"HSE06": 0.0, "HISS": 0.03, "r²SCAN": 0.06}, "Marcus's_barrier_eV": {"HSE06": 0.0, "DD-r²SCAN": 0.13, "HISS": 0.02, "r²SCAN": 0.07}, "emitted_light_eV": {"DD-r²SCAN": 0.87, "HISS": 0.34}, "its_width_at_0_K_eV": {"DD-r²SCAN": 0.66}, "absorbed_light_that_frees_the_carrier_eV": {"HSE06": 2.3, "DD-r²SCAN": 3.52, "HISS": 3.01, "r²SCAN": 1.47}, "doubts_on_the_cross_section": "The coupling was taken at a minimum beyond the stretch over which the curves follow one orbital, so it may be another orbital's. The coupling is that of one of several orbitals of nearly the same energy, so the carrier's own may differ.", "direct_multiphonon_cross_section_at_300_K_cm²": {"HSE06": 1.2e-14, "DD-r²SCAN": 4.9e-16, "HISS": 7.9e-15, "r²SCAN": 1.8e-15}, "its_range_among_the_hybrids_in_decades": 1.4, "in_HSE06": {"coupling_eV_per_u½Å": 0.05, "coupling_taken_at": "N_O(+1)", "Sommerfeld_factor_at_300_K": 1.0, "coefficient_at_300_K_cm³_per_s": 9.6e-08, "cross_section_cm²": {"150 K": 1.8e-14, "450 K": 9.3e-15}, "its_activation_energy_near_300_K_eV": -0.02}}, "agreement_between_methods": {"the_level_lies": {"in the gap's lower half": "HSE06, DD-r²SCAN, HISS and r²SCAN"}, "the_lower_barrier_on_the_curves_is": {"the hole's": "HSE06, DD-r²SCAN, HISS and r²SCAN"}, "the_electron's_capture_is": {"inverted": "HSE06, DD-r²SCAN, HISS and r²SCAN"}, "the_hole's_capture_is": {"inverted": "HSE06, DD-r²SCAN and HISS", "not inverted": "r²SCAN"}, "range_of_λ_among_the_hybrids_as_percent_of_its_mean": 15}, "atoms_in_HSE06": {"orbital_that_takes_the_carrier": "By Löwdin's projections at x = 0.5 and one k-point, which can make like atoms differ, it has 71% on N1 (mostly p), and 2% on the half of the atoms that is furthest from the defect.", "bonds_and_near_distances_that_change_most_Å_from_+1_to_0": ["Mg6–N1 2.221 → 2.119", "Mg5–N1 2.221 → 2.119", "O2–Mg6 2.006 → 2.087", "O1–Mg5 2.006 → 2.087", "Mg4–N1 2.221 → 2.145", "Mg3–N1 2.220 → 2.146"], "columns": "atom | place at x = 0, in Å from the defect's middle | move to x = 1, in Å | moments at x = 0 and 1, in μB | Bader charges likewise", "nearest_atoms": ["N1 | 0.00 0.00 0.00 | 0.00 0.00 0.00 | 1.36 0.69 | -1.14 -1.75", "Mg1 | 0.03 0.03 -2.22 | 0.01 -0.03 0.07 | 0.03 0.03 | 1.73 1.73", "Mg2 | -0.03 -0.03 2.22 | -0.01 0.03 -0.07 | 0.03 0.03 | 1.73 1.73", "Mg3 | -2.22 -0.03 0.03 | 0.07 0.03 0.01 | 0.03 0.03 | 1.73 1.73", "Mg4 | 2.22 0.03 -0.03 | -0.07 -0.03 -0.01 | 0.03 0.03 | 1.73 1.73", "Mg5 | -0.03 -2.22 0.03 | 0.03 0.10 -0.03 | 0.03 0.01 | 1.73 1.73", "Mg6 | 0.03 2.22 -0.03 | -0.03 -0.10 0.03 | 0.03 0.01 | 1.73 1.73", "O1 | 0.00 -4.23 0.00 | 0.00 0.02 0.00 | 0.00 0.00 | -1.74 -1.74", "O2 | 0.00 4.23 0.00 | 0.00 -0.02 0.00 | 0.00 0.00 | -1.74 -1.74"]}, "curves_in_HSE06": {"columns": "x | Q in u½Å | the cell's energy in eV above its own minimum, of N_O(+1) | of N_O(0). Brackets mark a point that the curve leaves out, as one charge's electrons are changing their state there or before it, and a dash one that wasn't obtained.", "points": ["-1.91 | -2.61 | 2.601 | –", "-1.40 | -1.92 | 1.402 | –", "-0.92 | -1.26 | 0.602 | –", "-0.45 | -0.62 | 0.143 | (1.579)", "0.00 | 0.00 | 0.000 | (0.799)", "0.25 | 0.34 | 0.043 | 0.453", "0.50 | 0.68 | 0.170 | 0.202", "0.75 | 1.02 | 0.378 | 0.051", "1.00 | 1.37 | 0.652 | 0.000", "1.42 | 1.93 | (1.212) | 0.143", "1.85 | 2.53 | – | 0.604", "2.29 | 3.13 | – | 1.402", "2.75 | 3.76 | – | 2.596"]}, "host_crystal": {"primitive_cell_Å": ["2.1019 -2.1019 0.0000", "-2.1019 0.0000 -2.1019", "2.1019 2.1019 0.0000"], "supercell_matrix": [[1, 4, 5], [-1, -2, 3], [3, -2, -1]], "nearest_image_Å": 12.6, "means_over_directions_in_r²SCAN": {"optical_permittivity": 3.01, "static_permittivity": 9.8, "mean_longitudinal_optical_phonon_meV": 89}, "masses_of_one_band_and_valley_in_HSE06": {"electron": {"density_of_states": 0.36, "harmonic_mean": 0.36}, "hole": {"density_of_states": 2.3, "harmonic_mean": 0.86}}}, "notes_on_the_results": {"notes_with_values_in_HSE06_unless_they_name_another_method": ["In HSE06 the carrier changes its orbital on the defect between the minima. The curves keep to one orbital, so barriers beyond that change are less sure."]}, "run_times": ["HSE06 relaxation and search for lower electronic states in our DFT code, 3 runs (160 atoms): 27 to 39 s each on one H100.", "HSE06 in our DFT code: both charges' relaxations, the points of both curves, and the searches for lower electronic states (160 atoms): 287 s on one H100.", "HSE06 relaxation of the perfect supercell, and band edges in the primitive cell, in our DFT code (160 atoms): 14 s on one H200.", "HSE06 electron–phonon couplings with the band edges in our DFT code (160 atoms): 196 s on one H100.", "DD-r²SCAN in our DFT code: both charges' relaxations, the points of both curves, and the searches for lower electronic states (160 atoms): 419 s on one H100.", "DD-r²SCAN relaxation of the perfect supercell, and band edges in the primitive cell, in our DFT code (160 atoms): 20 s on one H200.", "HISS in our DFT code: both charges' relaxations, the points of both curves, and the searches for lower electronic states (160 atoms): 336 s on one H100.", "HISS relaxation of the perfect supercell, and band edges in the primitive cell, in our DFT code (160 atoms): 35 s on one H200.", "r²SCAN in our DFT code: both charges' relaxations, the points of both curves, and the searches for lower electronic states (160 atoms): 1,222 s on 32 vCPUs (Intel Xeon 6975P-C).", "r²SCAN relaxation of the perfect supercell, and band edges in the primitive cell, in our DFT code (160 atoms): 13 s on 32 vCPUs (AMD EPYC)."]}